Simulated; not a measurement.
{"stack_from_the_bottom_up": "Si-terminated NiSi2(111) | 7 atomic planes of Ti-terminated TiN(111) | Si-terminated NiSi2(111)", "subject": "The electrical resistance and the adhesion of a thin crystalline layer between two conductors, as at the floor of a via in a chip's wiring.", "series": ["Conductors on both sides of 7 atomic planes of Ti-terminated TiN(111) (what changes is the conductor, and with it the match of the lattices)", "Liners between two crystals of Si-terminated NiSi2(111) (what changes is the liner, which is one sheet, a film of about 1 nm, or a few such films)"], "method": {"structure": "Plane-wave PAW r²SCAN in our DFT code, at 0 K, with a smooth cutoff centred on 510 eV and no spin–orbit coupling. The slab has 252 atoms and 90 Å², with vacuum beyond it and a dipole correction. Its crystals share one plane lattice, at which each bulk was relaxed along the normal. Each lead's outer planes keep that bulk's spacing, and the upper ones move as one block. The rest was relaxed with 12 k-points in the plane and 0.2 eV of Gaussian smearing, without spin.", "search": "The learned potentials PET-MAD-XS and PET-MAD proposed forms, in 495 relaxations and short anneals. Those varied each crystal's translation and twin, and the number of each lead's atoms at its face (by whole formula units), which come from or go to its bulk. 2 of 2 independent searches ended within 0.01 J/m² of PET-MAD's lowest. r²SCAN relaxed 6 forms, and the lowest that kept both leads' crystals whole is given. The faces, their terminations and orientation, and the repeat were chosen, and not searched. The interfaces were kept sharp, so mixing and reaction weren't tried.", "resistance": "Landauer transmission at zero bias between two semi-infinite perfect crystals, from plane-wave PAW DFT in our DFT code, in r²SCAN, PBEsol and LAK (the meta-GGA of Lebeda, Aschebrock and Kümmel), all on one structure. The junction's potential comes from a slab of 378 atoms, with about 15 Å or more of each crystal, k-points that span 38 Å or more, a Gaussian smearing of 0.1 eV and no search for lower electronic states. Each crystal's potential comes from a bulk run of its own. The plane waves fade out smoothly around 510 eV in r²SCAN, 480 eV in PBEsol and 570 eV in LAK. The conductance per area, G, is averaged over the electrons' energies at 300 K, with the atoms at rest, and is summed over 74 inequivalent k-points in r²SCAN, on a fixed mesh of 12×12. With G₁ and G₂ the perfect crystals' ballistic conductances, the specific resistance is 1/G − (1/G₁ + 1/G₂)/2, a formula that takes the arriving electrons' directions to be randomised. 1 fΩ m² is 10⁻¹⁵ Ω m².", "adhesion": "The work of adhesion parts two materials. A bare lead is left with a perfect, pure face, for which any atoms come from or go to its bulk, and a film stays on its other side. The stack has the same layers from both ends, so only its upper side was parted. Each half keeps the stack's plane lattice, and was shaken and relaxed by r²SCAN, with no search for reconstructions. The energies are single points with 22 k-points and 0.15 eV of smearing, extrapolated to none, each with a search for lower electronic states, which tries other magnetic orders in r²SCAN only. PBEsol and RPBE use r²SCAN's structures, scaled evenly to their own mean volume of the two leads."}, "checks_and_errors": {"resistance": "This method missed its lab check. On sharp joins of 27 pairs of elemental metals, the main method differed from the resistances measured in cold, mostly sputtered multilayers by a factor of 1.8 on average, with 16 too high, and several off by over threefold. A magnet counted by a quarter of the sum of its two spins' resistances. Without the 4 pairs that mix most in those samples the mean factor was 1.6. Where two pairs' measurements differ by over 75%, it ordered them rightly 83% of the time. Through a layer of h-BN it was many orders of magnitude under the one measurement, whose transferred sheet may not have been in clean contact. We found no usable measurement for a conducting liner, a residue or a compound's join. As a second code, SIESTA with TBtrans repeated 88 of our smaller junctions in PBEsol, on the same structures and by the same formula. Of those, 53 had a liner or residue, and 81 were drawn at random. It gave no result on 2 more. It hadn't finished 2 more. Our DFT code's whole resistance differed from SIESTA's by a median 1.9%, and by at most 17%.", "adhesion": "Works of adhesion missed our lab check, on 12 similar pairs, nearly all with Cu. Clean cells at 0 K differed from the measurements, most of which were made hot, by 99% of their size on average (10 too high).", "our_tests_of_these_stacks": "In 12 stacks, longer leads with refined k-points moved the resistance by under 4%, but by 9% through graphene. In eight, denser k-points moved the work by under 1%. Relaxing 4 Å more of each lead moved the work by up to 3%, and the resistance by up to 4% in six joins and by 5, 9 and 21% through three crystalline films. In 11 such stacks drawn at random, a search of twice the effort from another seed found a form over 0.01 J/m² lower once, by 0.08 J/m². The match matters more: Mo(001) | TiN(001) | Mo(001) had about three times the resistance and twice the adhesion with Mo[100] along TiN[110], atom for atom, as with their cube axes aligned, at 8:9 cells. ", "limits": "The film has no vacancies or grain boundaries, and its atoms are at rest, so it lacks a real film's own resistivity, and its resistance needn't rise with its thickness. A real liner is often amorphous, off its formula or oxidised. A small repeat has no widely spaced misfit dislocations, and fixes the crystals' orientation and strain."}, "layers_in_r²SCAN": {"lower NiSi2": {"crystal": "fluorite", "surface_cells": 7, "principal_strains_in_the_plane_percent": [1.0, 1.0], "strain_along_the_normal_percent": -0.6}, "TiN": {"crystal": "rock salt", "surface_cells": 12, "principal_strains_in_the_plane_percent": [-1.9, -1.9], "height_from_its_lowest_atom_to_its_highest_A": 7.57, "mean_and_largest_distance_of_an_atom_from_its_crystal's_site_A": [0.06, 0.25], "least_angle_between_its_closest_rows_of_metal_or_Si_atoms_and_those_of_the_crystal_below_deg": 11}, "upper NiSi2": {"crystal": "fluorite", "surface_cells": 7, "principal_strains_in_the_plane_percent": [1.0, 1.0], "strain_along_the_normal_percent": -0.6, "least_angle_between_its_closest_rows_of_metal_or_Si_atoms_and_those_of_the_crystal_below_deg": 11, "orientation": "the lower lead's, turned by 180° about the normal"}, "atoms_added_to_the_lower_and_the_upper_lead's_perfect_face": [0, 0]}, "resistance": {"by_method": {"r²SCAN": {"specific_resistance_fOhm_m2": 7.72, "conductance_per_fOhm_m2": 0.1048, "perfect_crystal's_ballistic_conductance_per_fOhm_m2": 0.547, "percent_of_channels_reflected": 80.8, "change_in_the_resistance_on_every_other_k_point_percent": 0.6}, "PBEsol": {"specific_resistance_fOhm_m2": 7.36, "conductance_per_fOhm_m2": 0.1107, "perfect_crystal's_ballistic_conductance_per_fOhm_m2": 0.598, "percent_of_channels_reflected": 81.5, "change_in_the_resistance_on_every_other_k_point_percent": 2.5}, "LAK": {"specific_resistance_fOhm_m2": 7.66, "conductance_per_fOhm_m2": 0.1047, "perfect_crystal's_ballistic_conductance_per_fOhm_m2": 0.529, "percent_of_channels_reflected": 80.2, "change_in_the_resistance_on_every_other_k_point_percent": -2.7}}, "range_across_methods_as_percent_of_their_mean": 4.7, "what_it_adds_to_a_via_of_10_by_10_nm_in_r²SCAN_ohm": 77.2}, "adhesion": {"TiN | upper NiSi2": {"work_of_adhesion_J_m2": {"r²SCAN": 3.31, "PBEsol": 3.52, "RPBE": 2.84}, "work_functions_of_the_parted_faces_in_r²SCAN_eV": {"lower half": 4.57, "upper half": 4.69}}}, "other_low_forms": [{"upper_lead's_orientation": "turned by 180° about the normal from the given form's", "r²SCAN_energy_over_the_given_form_J_m2": 0.011, "r²SCAN_specific_resistance_fOhm_m2": 7.3}], "with_copper_for_comparison": {"Cu(111) | 7 atomic planes of Ti-terminated TiN(111) | Cu(111)": {"specific_resistance_fOhm_m2": {"r²SCAN": 3.88, "PBEsol": 3.66, "LAK": 4.08}, "work_of_adhesion_J_m2": {"r²SCAN": 3.7, "PBEsol": 3.89, "RPBE": 3.01}}}, "bonds_and_charges_in_r²SCAN": {"lower NiSi2 | TiN": {"spacing_of_the_two_first_layers_A": 2.11, "their_ranges_of_heights_A": [0.05, 0.27], "pairs_of_the_two_materials": {"Si-N": {"shortest_A": 3.33}, "Si-Ti": {"shortest_A": 2.4, "within_3.07_A": {"per_nm2": 19.0, "mean_A": 2.68}}, "Ni-Ti": {"shortest_A": 2.96, "within_3.3_A": {"per_nm2": 12.3, "mean_A": 3.07}}}, "atoms_at_the_interface": {"lower NiSi2": {"Si": {"atoms": 7, "mean_bader_charge_e": -0.32}}, "TiN": {"Ti": {"atoms": 12, "mean_bader_charge_e": 1.37}}}}, "TiN | upper NiSi2": {"spacing_of_the_two_first_layers_A": 2.11, "their_ranges_of_heights_A": [0.35, 0.04], "pairs_of_the_two_materials": {"N-Si": {"shortest_A": 3.27}, "N-Ni": {"shortest_A": 3.84}, "Ti-Si": {"shortest_A": 2.39, "within_3.07_A": {"per_nm2": 19.0, "mean_A": 2.67}}, "Ti-Ni": {"shortest_A": 2.93, "within_3.3_A": {"per_nm2": 11.2, "mean_A": 3.06}}}, "atoms_at_the_interface": {"TiN": {"Ti": {"atoms": 12, "mean_bader_charge_e": 1.35}}, "upper NiSi2": {"Si": {"atoms": 7, "mean_bader_charge_e": -0.3}}}}, "the leads' deeper relaxed planes": {"lower NiSi2": {"Si": {"atoms": 21, "mean_bader_charge_e": 0.48}, "Ni": {"atoms": 7, "mean_bader_charge_e": -0.93}}, "upper NiSi2": {"Si": {"atoms": 21, "mean_bader_charge_e": 0.48}, "Ni": {"atoms": 7, "mean_bader_charge_e": -0.93}}}, "net_bader_charge_e_per_nm2": {"lower NiSi2": -5.6, "TiN": 11.2, "upper NiSi2": -5.5}}, "notes": ["r²SCAN found moments of up to 0.7 μB in the lower half, counting the slab's far faces.", "PBEsol found moments of up to 0.6 μB in the lower half, counting the slab's far faces.", "RPBE found moments of up to 0.7 μB in the lower half, counting the slab's far faces."], "structure": {"about": "The relaxed slab. Its first 42 atoms and its next 42 are perfect crystal, which the lower and the upper lead continue.", "cell_A": [[10.1732, 0.0, 0.0], [-5.0866, 8.8102, 0.0], [0.0, 0.0, 47.0]], "atoms_A": [["Si", 4.36, 6.713, 11.112], ["Si", 8.72, 1.678, 11.112], ["Si", -2.18, 5.454, 11.112], ["Si", 2.18, 0.42, 11.112], ["Si", 1.453, 4.195, 11.112], ["Si", 0.727, 7.971, 11.112], ["Si", 5.087, 2.937, 11.112], ["Ni", 3.633, 4.615, 10.351], ["Ni", 2.907, 8.391, 10.351], ["Ni", 7.267, 3.356, 10.351], ["Ni", -3.633, 7.132, 10.351], ["Ni", 0.727, 2.098, 10.351], ["Ni", 0.0, 5.874, 10.351], ["Ni", 4.36, 0.839, 10.351], ["Si", 5.813, 5.034, 9.59], ["Si", 0.0, 0.0, 9.59], ["Si", -0.727, 3.776, 9.59], ["Si", -1.453, 7.552, 9.59], ["Si", 2.907, 2.517, 9.59], ["Si", 2.18, 6.293, 9.59], ["Si", 6.54, 1.259, 9.59], ["Si", 2.907, 8.391, 8.022], ["Si", 7.267, 3.356, 8.022], ["Si", -3.633, 7.132, 8.022], ["Si", 0.727, 2.098, 8.022], ["Si", 0.0, 5.874, 8.022], ["Si", 4.36, 0.839, 8.022], ["Si", 3.633, 4.615, 8.022], ["Ni", 2.18, 6.293, 7.261], ["Ni", 6.54, 1.259, 7.261], ["Ni", 5.813, 5.034, 7.261], ["Ni", 0.0, 0.0, 7.261], ["Ni", -0.727, 3.776, 7.261], ["Ni", -1.453, 7.552, 7.261], ["Ni", 2.907, 2.517, 7.261], ["Si", 4.36, 6.713, 6.5], ["Si", 8.72, 1.678, 6.5], ["Si", -2.18, 5.454, 6.5], ["Si", 2.18, 0.42, 6.5], ["Si", 1.453, 4.195, 6.5], ["Si", 0.727, 7.971, 6.5], ["Si", 5.087, 2.937, 6.5], ["Si", -1.091, 3.125, 34.875], ["Si", 4.722, 8.16, 34.875], ["Si", 5.449, 4.384, 34.875], ["Si", 6.176, 0.608, 34.875], ["Si", 1.816, 5.643, 34.875], ["Si", 2.543, 1.867, 34.875], ["Si", -1.817, 6.901, 34.875], ["Ni", 1.089, 3.545, 35.636], ["Ni", -3.271, 8.579, 35.636], ["Ni", -2.544, 4.804, 35.636], ["Ni", 8.356, 1.028, 35.636], ["Ni", 3.996, 6.062, 35.636], ["Ni", 4.722, 2.286, 35.636], ["Ni", 0.363, 7.321, 35.636], ["Si", 0.363, 1.447, 36.397], ["Si", 6.176, 6.482, 36.397], ["Si", 6.902, 2.706, 36.397], ["Si", 2.543, 7.74, 36.397], ["Si", 3.269, 3.965, 36.397], ["Si", 3.996, 0.189, 36.397], ["Si", -0.364, 5.223, 36.397], ["Si", -2.544, 4.804, 37.965], ["Si", 8.356, 1.028, 37.965], ["Si", 3.996, 6.062, 37.965], ["Si", 4.722, 2.286, 37.965], ["Si", 0.363, 7.321, 37.965], ["Si", 1.089, 3.545, 37.965], ["Si", -3.271, 8.579, 37.965], ["Ni", -0.364, 5.223, 38.726], ["Ni", 0.363, 1.447, 38.726], ["Ni", 6.176, 6.482, 38.726], ["Ni", 6.902, 2.706, 38.726], ["Ni", 2.543, 7.74, 38.726], ["Ni", 3.269, 3.965, 38.726], ["Ni", 3.996, 0.189, 38.726], ["Si", -1.091, 3.125, 39.487], ["Si", 4.722, 8.16, 39.487], ["Si", 5.449, 4.384, 39.487], ["Si", 6.176, 0.608, 39.487], ["Si", 1.816, 5.643, 39.487], ["Si", 2.543, 1.867, 39.487], ["Si", -1.817, 6.901, 39.487], ["Si", 7.038, 3.416, 17.252], ["Si", -3.671, 7.104, 17.234], ["Si", 0.897, 2.273, 17.266], ["Si", 0.085, 5.888, 17.248], ["Si", 4.349, 0.812, 17.219], ["Si", 3.611, 4.625, 17.256], ["Si", 2.995, 8.161, 17.27], ["Ni", 6.563, 1.197, 16.632], ["Ni", 5.766, 5.069, 16.382], ["Ni", 0.047, 0.062, 16.627], ["Ni", -0.787, 3.782, 16.647], ["Ni", -1.461, 7.522, 16.66], ["Ni", 2.965, 2.518, 16.405], ["Ni", 2.192, 6.252, 16.34], ["Si", 8.72, 1.677, 15.865], ["Si", -2.18, 5.455, 15.803], ["Si", 2.198, 0.405, 15.8], ["Si", 1.446, 4.179, 15.742], ["Si", 0.717, 7.957, 15.797], ["Si", 5.108, 2.928, 15.746], ["Si", 4.365, 6.743, 15.726], ["Si", 5.815, 5.043, 14.135], ["Si", 0.007, 0.026, 14.281], ["Si", -0.745, 3.765, 14.293], ["Si", -1.451, 7.541, 14.288], ["Si", 2.919, 2.511, 14.147], ["Si", 2.186, 6.288, 14.107], ["Si", 6.558, 1.244, 14.284], ["Ni", 5.121, 2.917, 13.423], ["Ni", 4.375, 6.756, 13.408], ["Ni", 8.72, 1.677, 13.476], ["Ni", -2.156, 5.462, 13.455], ["Ni", 2.188, 0.391, 13.459], ["Ni", 1.423, 4.166, 13.421], ["Ni", 0.7, 7.984, 13.452], ["Si", 7.29, 3.355, 12.686], ["Si", -3.617, 7.132, 12.668], ["Si", 0.718, 2.074, 12.684], ["Si", -0.002, 5.875, 12.673], ["Si", 4.358, 0.835, 12.671], ["Si", 3.637, 4.615, 12.692], ["Si", 2.896, 8.41, 12.684], ["Ti", 0.118, 4.604, 19.401], ["Ti", 2.694, 3.139, 19.302], ["Ti", 5.272, 1.719, 19.37], ["Ti", 7.74, 0.27, 19.479], ["Ti", 5.203, 7.627, 19.366], ["Ti", -2.38, 6.148, 19.287], ["Ti", 7.808, 3.181, 19.51], ["Ti", 0.127, 1.679, 19.472], ["Ti", 2.69, 0.21, 19.239], ["Ti", 0.081, 7.6, 19.285], ["Ti", 2.634, 6.127, 19.259], ["Ti", 5.269, 4.682, 19.298], ["N", -0.678, 3.164, 20.594], ["N", 1.837, 1.691, 20.508], ["N", 4.362, 0.256, 20.507], ["N", 1.811, 7.585, 20.489], ["N", 4.359, 6.12, 20.445], ["N", 6.939, 4.667, 20.516], ["N", 6.915, 1.743, 20.587], ["N", 9.436, 0.224, 20.577], ["N", -3.254, 7.581, 20.505], ["N", -0.7, 6.122, 20.511], ["N", 1.842, 4.629, 20.457], ["N", 4.393, 3.2, 20.457], ["Ti", -1.555, 4.661, 21.766], ["Ti", 1.003, 3.191, 21.754], ["Ti", 3.523, 1.727, 21.695], ["Ti", 6.069, 0.243, 21.736], ["Ti", 3.531, 7.555, 21.739], ["Ti", 6.064, 6.107, 21.712], ["Ti", 6.05, 3.192, 21.75], ["Ti", 8.62, 1.709, 21.799], ["Ti", 0.99, 0.238, 21.747], ["Ti", -1.563, 7.585, 21.701], ["Ti", 1.0, 6.119, 21.697], ["Ti", 3.53, 4.654, 21.687], ["N", 7.768, 3.198, 23.029], ["N", 0.15, 1.71, 23.031], ["N", 2.678, 0.247, 22.978], ["N", 0.132, 7.572, 22.968], ["N", 2.684, 6.097, 22.992], ["N", 5.219, 4.667, 23.0], ["N", 5.219, 1.729, 22.988], ["N", 7.771, 0.232, 23.012], ["N", 5.218, 7.574, 23.004], ["N", -2.421, 6.121, 22.991], ["N", 0.148, 4.644, 23.012], ["N", 2.697, 3.191, 23.0], ["Ti", 6.908, 4.647, 24.293], ["Ti", -0.701, 3.17, 24.306], ["Ti", 1.84, 1.724, 24.272], ["Ti", 4.375, 0.256, 24.199], ["Ti", 1.838, 7.575, 24.232], ["Ti", 4.374, 6.11, 24.301], ["Ti", 4.384, 3.201, 24.268], ["Ti", 6.915, 1.712, 24.264], ["Ti", 9.476, 0.233, 24.289], ["Ti", -3.252, 7.575, 24.251], ["Ti", -0.725, 6.117, 24.242], ["Ti", 1.829, 4.659, 24.275], ["N", 6.074, 3.194, 25.515], ["N", 8.642, 1.688, 25.483], ["N", 0.995, 0.244, 25.484], ["N", -1.594, 7.584, 25.441], ["N", 0.962, 6.11, 25.463], ["N", 3.535, 4.666, 25.536], ["N", 3.544, 1.754, 25.455], ["N", 6.098, 0.231, 25.434], ["N", 3.544, 7.559, 25.5], ["N", 6.06, 6.109, 25.53], ["N", -1.582, 4.643, 25.492], ["N", 0.983, 3.193, 25.505], ["Ti", 5.212, 4.642, 26.812], ["Ti", 7.763, 3.137, 26.65], ["Ti", 0.178, 1.7, 26.756], ["Ti", 2.72, 0.269, 26.539], ["Ti", 0.098, 7.614, 26.46], ["Ti", 2.653, 6.146, 26.684], ["Ti", 2.688, 3.217, 26.668], ["Ti", 5.238, 1.693, 26.553], ["Ti", 7.787, 0.209, 26.579], ["Ti", 5.263, 7.56, 26.711], ["Ti", -2.431, 6.116, 26.662], ["Ti", 0.094, 4.677, 26.679], ["Si", -3.353, 8.597, 28.741], ["Si", -2.487, 4.684, 28.749], ["Si", 8.491, 1.141, 28.75], ["Si", 4.082, 6.123, 28.765], ["Si", 4.548, 2.406, 28.745], ["Si", 0.476, 7.162, 28.777], ["Si", 1.051, 3.487, 28.757], ["Ni", 4.04, 0.163, 29.258], ["Ni", -0.369, 5.173, 29.594], ["Ni", 0.384, 1.451, 29.671], ["Ni", 6.238, 6.44, 29.354], ["Ni", 6.828, 2.665, 29.415], ["Ni", 2.615, 7.75, 29.435], ["Ni", 3.243, 4.06, 29.468], ["Si", -1.8, 6.911, 30.164], ["Si", -1.116, 3.1, 30.271], ["Si", 4.767, 8.141, 30.228], ["Si", 5.459, 4.39, 30.2], ["Si", 6.188, 0.572, 30.144], ["Si", 1.811, 5.652, 30.241], ["Si", 2.568, 1.874, 30.2], ["Si", 0.37, 1.449, 31.898], ["Si", 6.202, 6.475, 31.72], ["Si", 6.883, 2.684, 31.741], ["Si", 2.563, 7.741, 31.755], ["Si", 3.276, 3.986, 31.779], ["Si", 4.018, 0.179, 31.663], ["Si", -0.37, 5.214, 31.844], ["Ni", 2.6, 1.871, 32.536], ["Ni", -1.821, 6.924, 32.524], ["Ni", -1.133, 3.118, 32.585], ["Ni", 4.741, 8.118, 32.556], ["Ni", 5.463, 4.391, 32.528], ["Ni", 6.176, 0.589, 32.516], ["Ni", 1.822, 5.658, 32.56], ["Si", -3.254, 8.586, 33.311], ["Si", -2.551, 4.821, 33.315], ["Si", 8.351, 1.003, 33.304], ["Si", 4.004, 6.05, 33.32], ["Si", 4.751, 2.284, 33.308], ["Si", 0.358, 7.327, 33.302], ["Si", 1.094, 3.541, 33.298]]}, "run_times": ["r²SCAN relaxation of a bulk crystal, in our DFT code (3 atoms): 10 s on 16 vCPUs (AMD EPYC).", "r²SCAN relaxation of a bulk crystal, in our DFT code (2 atoms): 5 s on 8 vCPUs (AMD EPYC).", "r²SCAN relaxation of the bulk crystals on their common plane lattice, in our DFT code (3 atoms): 39 s on 16 vCPUs (AMD EPYC).", "search for the stack's forms with the learned potentials PET-MAD-XS and PET-MAD, 2 runs (252 atoms): 1,300 to 1,447 s each on 16 vCPUs (AMD EPYC).", "r²SCAN relaxation of the stack, in our DFT code, 5 runs (252 to 255 atoms): 57 to 114 s each on one H100.", "r²SCAN single point of a strained bulk crystal, in our DFT code (3 atoms): 29 s on 16 vCPUs (Intel Xeon).", "r²SCAN relaxation of the stack, in our DFT code (258 atoms): 9,207 s on 32 vCPUs (Intel Xeon).", "r²SCAN single point, in our DFT code, 4 runs (168 to 252 atoms): 173 to 284 s each on one H100.", "r²SCAN relaxation of one of the parted halves, in our DFT code (168 atoms): 694 s on 32 vCPUs (Intel Xeon).", "r²SCAN relaxation of one of the parted halves, in our DFT code (168 atoms): 70 s on one H100.", "PBEsol relaxation of a bulk crystal, in our DFT code (3 atoms): 7 s on 16 vCPUs (AMD EPYC).", "PBEsol single point, in our DFT code, 3 runs (84 to 252 atoms): 28 to 76 s each on one H100.", "RPBE relaxation of a bulk crystal, in our DFT code (3 atoms): 9 s on 16 vCPUs (AMD EPYC).", "RPBE single point, in our DFT code, 2 runs (168 to 252 atoms): 45 to 73 s each on one H100.", "r²SCAN relaxation of one of the parted halves, in our DFT code (84 atoms): 243 s on 16 vCPUs (Intel Xeon).", "r²SCAN single point, in our DFT code (84 atoms): 804 s on 16 vCPUs (AMD EPYC).", "PBEsol single point, in our DFT code, in which at least one calculation stopped for want of memory: 386 s on 16 vCPUs (AMD EPYC).", "RPBE single point, in our DFT code (84 atoms): 755 s on 16 vCPUs (AMD EPYC).", "r²SCAN transmission in our DFT code, 2 runs (378 atoms): 168 to 175 s each on one H100.", "PBEsol transmission in our DFT code (378 atoms): 152 s on one H100.", "LAK transmission in our DFT code (378 atoms): 209 s on one H100."]}